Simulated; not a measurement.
{"formula": "RbCa2PuCl8", "space_group": "P2/m", "property": "relaxed structure and formation energy", "method": {"name": "r²SCAN+U (U = 1 eV on Pu)", "program": "dft", "known_error": "On 18 oxides and halides of Np and Pu in our tests, each left out of the fit of its elements' energies, it missed measured formation enthalpies by 0.04 eV per atom on average, but, partly against estimated enthalpies, it put some halides 0.05 to 0.27 too low."}, "notes": ["A learned potential took the relaxation's first steps, and DFT finished it. No distortion of lower symmetry was looked for, except any that an order of spins or orbitals brings, so the crystal may be unstable against one.", "The values with spin–orbit coupling rest on a further run, with no atom moved and the spins started along c. All the others leave it out.", "The hull is built from a list of measured and predicted phases of these elements, in the same method. Most of those were relaxed by a learned potential and then loosely by DFT, which in a few left the potential's cell as it was.", "The energies of the metals with a U, and of O₂, F₂ and Cl₂, each have a shift that is fitted to measured formation enthalpies.", "The density takes Pu's mass number as 244.", "A label such as Cl1 counts that element's sites, in the structure's order.", "The formation energy is relative to bcc Rb, fcc Ca, Pu's fitted energy and Cl₂'s fitted energy.", "Our list of phases has no other structure of this formula, so none was compared.", "The moments on plutonium are the spins alone, without the orbital moment, which opposes the spin and is usually as large or larger. The real moments on plutonium, and their order, may be quite different, or they may vanish. With five 5f electrons plutonium's real moment is about 1 μB at most, and with six it is zero, so a larger spin here doesn't mean a larger real moment.", "Plutonium has no stable isotope, so this crystal is radioactive.", "The formation energy isn't corrected for spin–orbit coupling.", "In our tests on NpO₂ and PuO₂, the gap in r²SCAN+U was 0.9 to 1.4 eV too narrow (against the measured gaps in McCleskey et al., J. Appl. Phys. 113, 013515, 2013).", "With spin–orbit coupling a gap in r²SCAN+U is usually too narrow, so it needn't be nearer the real one than the gap without.", "r²SCAN+U can choose the wrong magnetic order, or give one to a crystal that really has none."], "caution": "Some of these results are doubtful; see the notes after them.", "values": {"formation_energy_eV_per_atom": -2.514, "energy_above_hull_meV_per_atom": 62, "band_gap_eV": 1.91, "gap_is_direct": false, "least_direct_gap_eV": 1.92, "density_g_per_cm3": 3.08, "volume_Å3_per_atom": 31.18, "magnetic_order": "ferromagnetic", "kind_of_order_is_decided_in_this_method": false, "net_moment_μB_per_formula_unit": 5.0, "band_gap_with_spin_orbit_eV": 1.78, "dimensions_of_bonding": 3, "is_polar": false, "nearest_neighbours_Å": {"Ca–Cl": 2.71, "Pu–Cl": 2.71, "Rb–Cl": 3.11}, "neighbours": {"Rb": "6 Cl (2 at 3.11 and 4 at 3.17 Å) [RbCl₆ octahedron, angles 77 to 103°]", "Ca": "6 Cl (2 at 2.71, 2 at 2.74 and 2 at 2.90 Å) [CaCl₆ octahedron, angles 76 to 102°]", "Pu": "6 Cl (4 at 2.71 and 2 at 2.83 Å) [PuCl₆ octahedron, angles 87 to 93°]", "Cl1": "2 Ca at 2.71 Å (104° apart) and 1 Rb at 3.11 Å", "Cl2": "1 Pu at 2.83 Å and 2 Ca at 2.90 Å", "Cl3": "1 Pu at 2.71 Å, 1 Ca at 2.74 Å and 1 Rb at 3.17 Å"}, "lowest_mixture_of_other_formulas": [{"formula": "CaCl2", "space_group": "Pbcn", "share_of_atoms": 0.5, "formation_energy_eV_per_atom": -2.724, "structure_is_from": "the Materials Project"}, {"formula": "Rb2PuCl5", "space_group": "Pnma", "share_of_atoms": 0.333, "formation_energy_eV_per_atom": -2.41, "structure_is_from": "the Materials Project"}, {"formula": "PuCl3", "space_group": "P6_3/m", "share_of_atoms": 0.167, "formation_energy_eV_per_atom": -2.461, "structure_is_from": "the Materials Project"}], "energy_above_that_mixture_meV_per_atom": 62}, "structure": {"cell": {"a": 6.49, "b": 8.687, "c": 6.636, "beta": 90.59}, "sites": [["Rb", "1a", 0, 0, 0], ["Ca", "2l", 0.5, 0.246, 0.5], ["Pu", "1b", 0, 0.5, 0], ["Cl", "2m", 0.2744, 0, 0.6194], ["Cl", "2n", 0.2671, 0.5, 0.6654], ["Cl", "4o", 0.2536, 0.2857, 0.1654]], "relaxed_in": "r²SCAN+U (U = 1 eV on Pu)", "before_relaxation": {"source": "a calculated one from the Alexandria database", "space_group": "P2/m", "cell": {"a": 6.58, "b": 8.754, "c": 6.696, "beta": 90.59}, "sites": [["Rb", "1a", 0, 0, 0], ["Ca", "2l", 0.5, 0.2464, 0.5], ["Pu", "1b", 0, 0.5, 0], ["Cl", "2m", 0.2836, 0, 0.6276], ["Cl", "2n", 0.2727, 0.5, 0.6766], ["Cl", "4o", 0.2437, 0.2878, 0.1738]]}}, "notes_on_the_results": {"notes": ["Through its 6 Cl, Ca shares edges with 2 Ca, and corners with 4 Pu. Through its 6 Cl, Pu shares corners with 8 Ca. That count leaves out Rb.", "The magnetic order is undecided, since the lowest states are too close to rank with confidence.", "Occupations of the f shells' natural orbitals, out of 1 for each spin, with U = 1 eV on Pu: Pu, majority 1.00, 0.99 × 4, 0.07, 0.06 and minority 0.04 × 2, 0.03, 0.02, 0.01 × 2, 0.00. These 5f orbitals are found without spin–orbit coupling, which would mix them, so the real states are combinations of them.", "The electrons with a U may settle in several states, and this is the lowest that a search found in this cell.", "The band gap is indirect, from the zone-boundary point k = (0, 0.5, 0) to the zone-boundary point k = (0.5, 0, 0). Both edges of the gap belong to the majority spin. The least direct gap within one spin lies at a point near k = (0.28, 0.01, 0.12). Here k is in the reciprocal axes of the conventional cell."]}, "run_times": {"relaxation_and_ground_state": ["The learned potential PET-OMat, first guess at the structure, which DFT may not use (12 atoms): 11 s on 4 vCPUs (AMD EPYC).", "r²SCAN+U single point, 8 runs (12 atoms, spin-polarised): from 37 s (36 k-points, light settings) to 1.9 min (36 k-points) on 4 vCPUs (Intel Xeon), summing to 9.0 min.", "r²SCAN+U single point, 10 runs (spin-polarised): from 34 s (24 atoms, 18 k-points, light settings) to 4.6 min (24 atoms, 54 k-points) on 16 vCPUs (Intel Xeon), summing to 12 min.", "r²SCAN+U search for the lowest filling of the orbitals, 2 runs (12 atoms, 8 k-points, spin-polarised, light settings): 42 to 72 s each on 4 vCPUs (Intel Xeon).", "r²SCAN+U relaxation (12 atoms, 36 k-points, spin-polarised, 11 steps): 3.9 min on 16 vCPUs (Intel Xeon).", "r²SCAN+U single point with band energies, 3 runs (12 atoms, spin-polarised): from 19 s (3×3×3 k-mesh, bands at 19 k-points) to 56 s (96 k-points, bands at 44 k-points) on 16 vCPUs (Intel Xeon), summing to 2.2 min.", "r²SCAN+U+SOC single point with band energies, 2 runs (12 atoms, 3×3×3 k-mesh): 2.3 min (bands at 19 k-points) and 13 min (with a search for the band edges over many further k-points) on 16 vCPUs (Intel Xeon).", "Together these used 9.7 vCPU-hours."]}}